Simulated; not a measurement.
{"formula": "CeCdTl", "space_group": "P6_3/mmc", "property": "altermagnetism and spin splitting", "method": {"name": "r²SCAN", "program": "dft", "known_error": "Its classing of a given order agreed with a second analysis for all 137 antiferromagnets in our tests, so it is as sure as the calculated order and structure."}, "notes": ["These values belong to the calculated collinear order, which may well not be the real one, and another order would have others.", "The values leave out spin–orbit coupling.", "The remaining notes are on the crystal's structure and ground state.", "r²SCAN leaves the 4f electron of trivalent Ce at the Fermi level, which can make an insulator a metal. A partly filled 4f shell has several states in r²SCAN, and a calculation can end in one that is up to 0.1 eV per atom above the lowest.", "r²SCAN can give a metal moments that are too large, or that the real one lacks, and can choose the wrong order."], "values": {"is_altermagnet": false, "largest_spin_moment_within_a_sphere_μB": 1.26}, "structure": {"cell": {"a": 5.023, "c": 7.497}, "sites": [["Ce", "2a", 0, 0, 0], ["Cd", "2c", "1/3", "2/3", 0.25], ["Tl", "2d", "1/3", "2/3", 0.75]], "relaxed_in": "r²SCAN", "starting_structure": "a calculated one from the Materials Project"}, "ground_state": {"method": "r²SCAN", "program": "dft", "energy_above_hull_meV_per_atom": 45, "magnetic_order": "antiferromagnetic"}, "notes_on_the_results": {"notes": ["In the calculated order, spins are parallel out to 3.75 Å, and opposed in 2/3 of the Ce–Ce pairs at 5.02 Å and in 2/3 at 6.27 Å. The real crystal's pattern can be another.", "It isn't an altermagnet, since a translation takes one spin's atoms to the other's, which makes the two spins' bands the same at every k-point. None of the orders that were searched is one.", "The remaining notes are on the crystal's structure and ground state.", "The crystal lies 45 meV per atom above another structure of this formula, one from OQMD in space group P6_3mc."]}}